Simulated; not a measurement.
{"formula": "Ba2Nb2O7", "space_group": "C2/m", "property": "spin–orbit splittings at the band edges", "method": {"name": "r²SCAN with spin–orbit coupling", "program": "dft", "known_error": "In our tests on 11 semiconductors with no atom heavier than tellurium, r²SCAN's split-off energies were typically 5% under the measured ones (in Carrier and Wei, arXiv:cond-mat/0403409), while its gaps are usually too narrow, and its spin splittings have had only one test against measurement (Sakano et al., arXiv:1205.3005)."}, "notes": ["The bands, and so the gap, were made self-consistent with spin–orbit coupling, with no atom moved.", "The crystal has an inversion, which with time reversal keeps every level twofold, so no band's spins are split.", "Coordinates of k are in the reciprocal axes of the conventional cell.", "The remaining notes are on the crystal's structure and ground state.", "In a wide-gap oxide of Ti, V, Nb, Ta, Mo or W, the gap in r²SCAN is typically 0 to 15% below the measured edge of absorption, by our tests."], "caution": "Some of these results are doubtful; see the notes after them.", "values": {"r²SCAN_gap_without_the_coupling_eV": 4.81, "r²SCAN_gap_with_the_coupling_eV": 4.81, "valence_top_at": "near k = (0, 0.33, 0)", "conduction_bottom_at": "Γ", "valence_spin_splitting_meV": 0, "valence_spin_splitting_coefficient_α_eV_Å": 0, "conduction_spin_splitting_meV": 0, "conduction_spin_splitting_coefficient_α_eV_Å": 0}, "structure": {"cell": {"a": 8, "b": 10.5, "c": 5.454, "beta": 101.44}, "sites": [["Ba", "4g", 0, 0.3024, 0], ["Nb", "4i", 0.2239, 0, 0.4161], ["O", "2c", 0, 0, 0.5], ["O", "4i", 0.3845, 0, 0.7057], ["O", "8j", 0.2411, 0.1432, 0.2315]], "relaxed_in": "r²SCAN", "starting_structure": "a calculated one from the Alexandria database"}, "ground_state": {"method": "r²SCAN", "program": "dft", "energy_above_hull_meV_per_atom": 105, "magnetic_order": "none"}, "notes_on_the_results": {"notes": ["Without the coupling, the conduction edge at Γ has three levels within 274 meV. With it, the second pair of levels there lies 233 meV higher than the first, and the third 297 meV higher. The closest fit to one threefold level has a split-off energy of 82 meV. That doesn't count as a value, since unrelated levels can fit an energy so far under their spread by chance.", "Without the coupling, the valence edge isn't a threefold level that lies clear of the other bands, so it gets no split-off energy.", "The remaining notes are on the crystal's structure and ground state.", "Another structure of this formula, one built by analogy with a form of Sr₂Nb₂O₇, in space group Cmc2_1, lies 95 meV per atom below the crystal."]}, "run_times": {"this_property": ["r²SCAN+SOC single point with band energies (11 atoms, 48 k-points, with a search for the band edges over many further k-points): 11 s on 16 vCPUs (AMD EPYC)."]}}